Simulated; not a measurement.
{"formula": "TmTe", "space_group": "Fm-3m", "property": "relaxed structure and ground state", "method": {"name": "PBE", "program": "dft", "in_general": "The crystal is relaxed with density functional theory in a plane-wave PAW code, using PBE, a GGA functional, with spin. DFT starts from a learned potential's guess (PET-MAD or PET-OMat) where that lies near the starting structure, and from the starting structure too where the guess goes far. A few collinear magnetic orders are tried wherever a moment survives, and the relaxation keeps the starting symmetry unless such an order lowers it. All this is at 0 K, for perfectly ordered crystals, without zero-point energy, spin–orbit coupling, a Hubbard U or long-range dispersion forces.", "caveats": ["The formation energy may be measured from another state of elemental Tm than the real one, which is trivalent (Temmerman et al., arXiv:cond-mat/0610263). With 4f in the valence, our tests mostly made that metal partly or wholly divalent.", "The ground state's runs didn't search the filling of the open d or f shell, so a state of lower energy, perhaps with a gap, may have been missed.", "Its ground states have the 4f electrons of Tm in the valence, without multiplets, so a moment is a spin moment alone. The real Tm²⁺ ion also has a larger orbital moment."]}, "notes": ["The formation energy may be measured from another state of elemental Tm than the real one, which is trivalent (Temmerman et al., arXiv:cond-mat/0610263). With 4f in the valence, our tests mostly made that metal partly or wholly divalent."], "structure": {"cell": {"a": 6.289}, "sites": [["Tm", "4a", 0, 0, 0], ["Te", "4b", 0.5, 0.5, 0.5]], "relaxed_in": "PBE", "starting_structure": "a measured one from the Crystallography Open Database", "before_relaxation": {"space_group": "Fm-3m", "cell": {"a": 6.338}, "sites": [["Tm", "4a", 0, 0, 0], ["Te", "4b", 0.5, 0.5, 0.5]]}}, "values": {"volume_Å3_per_atom": 31.09, "density_g_per_cm3": 7.92, "formation_energy_eV_per_atom": -1.545, "band_gap_eV": 0.0, "magnetic_order": "ferromagnetic", "net_spin_moment_μB_per_formula_unit": 1.12, "largest_atomic_spin_moment_μB": 1.16}, "measured": ["Measured at an unlisted temperature: a = 6.338 Å (Abdusalyamova et al., Journal of Alloys and Compounds 205, 107, 1994; COD 1539394). The relaxed volume is 2.3% smaller."], "notes_on_the_results": {"notes": ["Relaxed TmTe: space group Fm-3m, 2 atoms in the primitive cell, 31.09 Å³ per atom, 7.92 g/cm³", "Neighbours: Tm has 6 Te at 3.14 Å [TmTe₆ octahedron]. Te has 6 Tm at 3.14 Å.", "DFT ends in this structure both from the starting structure and from a learned potential's guess.", "Formation energy: −1.545 eV per atom, from hcp Tm (space group P6_3/mmc, ferromagnetic in PBE) and trigonal Te (space group P3_121).", "Tm's 4f electrons are in the valence, without spin–orbit coupling or multiplets, so its moment is a spin moment alone. The real Tm²⁺ ion also has a larger orbital moment.", "Magnetism: ferromagnetic, with a net moment of 1.12 μB per formula unit (μ₀M = 0.211 T). The pairs that Te bridges at over 140° are Tm–Te–Tm at 6.29 Å (180°). The moments within atomic spheres, whose radii are about 0.4 of each atom's shortest bond and so grow with it, are Tm 1.16 μB.", "This is the lowest state found from 14 collinear starts. On the structure relaxed from parallel spins, rougher runs with fewer k-points give the states these energies in meV per Tm, by the share of Tm–Tm pairs that are opposed: parallel, 0; 2/3 at 4.45 Å and none at 6.29 Å, +4.8; half at 4.45 Å and 2/3 at 6.29 Å, +5.2; half at 4.45 Å and all at 6.29 Å, +5.4. With each relaxed and with the full k-points, the best other state lies 4.6 meV per Tm higher. The list leaves out further states, from +26 up.", "Band gap (PBE): none, so it is a metal. The density of states at the Fermi level, averaged over about 0.1 eV, is 2.70 per eV per atom. Its spin polarisation is 94%, in favour of the minority spin."]}, "run_times": {"this_calculation": ["The learned potential PET-OMat, first guess at the structure, which DFT may not use (2 atoms): 6 s on 4 vCPUs (AMD EPYC).", "PBE single point, 17 runs: from 1 s (2 atoms, 1,024 k-points, light settings) to 50 s (8 atoms, 256 k-points, spin-polarised, light settings) on 4 vCPUs (AMD EPYC), summing to 2.3 min.", "PBE single point, 2 runs (8 atoms, 864 k-points, spin-polarised): 67 s to 3.1 min each on 16 vCPUs.", "PBE relaxation, 4 runs (2 atoms, spin-polarised): from 5 s (8×8×8 k-mesh, 3 steps) to 17 s (3,456 k-points, 3 steps) on 4 vCPUs (AMD EPYC), summing to 53 s.", "PBE relaxation (4 atoms, 1,728 k-points, spin-polarised, 4 steps): 41 s on 16 vCPUs (AMD EPYC).", "PBE single point with band energies (2 atoms, 3,456 k-points, bands at 132 k-points, spin-polarised): 10 s on 4 vCPUs (AMD EPYC).", "Together these used 92 vCPU-minutes."]}}